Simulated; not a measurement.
{"series": "Guests as interstitials at the Σ7 (321)[-111] symmetric tilt boundary of Si (diamond)", "what_changes": "the guest or its charge", "about": "These values are gathered from the members' own records, and the series may have further members that aren't given here. A pair of members is compared in the methods that have both. The methods disagree on it if two put it in opposite orders, each by more than any stated margin, and it's otherwise too close to tell if one is within that margin. Signs are counted likewise. A percentage is null where the mean size is within the margin. Agreement between methods doesn't show that they're right.", "quantities": [{"quantity": "segregation energy, in eV: the guest's lowest form at the boundary less its lowest in the bulk, so negative where it's bound", "methods_and_checks": ["r²SCAN relaxations, from a learned potential's search, with the other methods as single points on those structures, scaled to their own lattices. They're at 0 K, with one guest in a small periodic cell. DD-PBE0 is the dielectric-dependent hybrid, with 8.5% of exact exchange, from r²SCAN's ε∞ of the crystal. A guest is kept to its named sort of site, in the bulk too, though it may prefer another. In our tests on 11 cases in semiconductors, twice the area moved the lowest segregation energy by 0.02 eV on average (5% of the mean size, and at most 0.15 eV). Harder searches on other potentials found a form over 0.05 eV lower, in the bulk or at the boundary, in none of 20 random cases. Too few measurements could be compared to pass or fail our segregation energies in semiconductors. The mean error of r²SCAN was 0.62 eV for 3 enthalpies in polycrystalline Si (52% of their size, with all of ours too weakly bound). The median of three of our higher-energy boundaries stood for a polycrystal."], "members": [{"member": "Cu as an interstitial, at charge 0", "note": "In DD-PBE0, in the perfect crystal, the program questioned a state or an energy (uneven_filling).", "r²SCAN": -0.7, "HSE06": -0.79, "DD-PBE0": -0.72, "PBEsol": -0.41}, {"member": "Cu as an interstitial, at charge +1", "r²SCAN": -0.48, "HSE06": -0.47, "DD-PBE0": -0.47, "PBEsol": -0.36}, {"member": "As as an interstitial, at charge 0", "r²SCAN": -3.53, "HSE06": -3.47, "DD-PBE0": -3.21, "PBEsol": -2.84}], "agreement": {"margin": 0.05, "all methods": {"on_each_member's_sign": {"agree": 3, "disagree": 0}, "on_each_pair's_order": {"agree": 2, "disagree": 0, "too_close_to_tell": 1}}, "HSE06 against r²SCAN": {"on_each_member's_sign": {"agree": 3, "disagree": 0}, "on_each_pair's_order": {"agree": 3, "disagree": 0}, "mean_difference": -0.00667, "mean_absolute_difference_as_percent_of_the_mean_size": 3.4, "mean_absolute_difference_in_changes_between_members_as_percent_of_their_mean_size": 4.9}, "DD-PBE0 against r²SCAN": {"on_each_member's_sign": {"agree": 3, "disagree": 0}, "on_each_pair's_order": {"agree": 3, "disagree": 0}, "mean_difference": 0.103, "mean_absolute_difference_as_percent_of_the_mean_size": 7.4, "mean_absolute_difference_in_changes_between_members_as_percent_of_their_mean_size": 11.1}, "PBEsol against r²SCAN": {"on_each_member's_sign": {"agree": 3, "disagree": 0}, "on_each_pair's_order": {"agree": 2, "disagree": 0, "too_close_to_tell": 1}, "mean_difference": 0.367, "mean_absolute_difference_as_percent_of_the_mean_size": 23.4, "mean_absolute_difference_in_changes_between_members_as_percent_of_their_mean_size": 18.7}}}]}